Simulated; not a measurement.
{"formula": "Rh2CoSb", "space_group": "I4/mmm", "property": "phonon-limited electrical resistivity", "method": {"name": "An attempt at harmonic phonons and their coupling to each spin's electrons by linear response in PBEsol, without spin–orbit coupling", "program": "dft", "known_error": "It leaves out magnons and disorder of the spins, and in our tests it gave 0.24 to 0.79 times the measured resistivities of seven magnets that are ordered at 300 K, and Fe's current a polarisation of 21%, against 77% measured in a film (arXiv:2412.20531)."}, "notes": ["It's in PBEsol since we don't run r²SCAN's linear response on magnets.", "The remaining notes are on the crystal's structure and ground state.", "r²SCAN puts the magnetic metals Cr, Fe and Co too low in energy beside many of their compounds, so one that has been made can seem unstable, most of all where that element is among its competing phases.", "r²SCAN can give a metal moments that are too large, or that the real one lacks, and can choose the wrong order."], "values": {"resistivity_300K_microohm_cm": null}, "structure": {"cell": {"a": 4.026, "c": 7.189}, "sites": [["Rh", "4d", 0, 0.5, 0.25], ["Co", "2a", 0, 0, 0], ["Sb", "2b", 0, 0, 0.5]], "relaxed_in": "r²SCAN", "starting_structure": "a calculated one from the Materials Cloud three-dimensional crystals database, as copied in the data set Massive Atomic Diversity"}, "ground_state": {"method": "r²SCAN", "program": "dft", "energy_above_hull_meV_per_atom": 46, "magnetic_order": "ferromagnetic"}, "notes_on_the_results": {"notes": ["No value is given. In PBEsol it has an imaginary harmonic phonon, of 7.3i meV at q = (0.5, 0.5, 0) in the reciprocal axes of the cell that is given. In this magnetic order the crystal may distort, or be held by its atoms' own motion, or the functional may be wrong. In that phonon, Rh has 59% of the atoms' mean square displacement, Sb 22% and Co 19%. That displacement is 59% along c and 41% in the plane of a and b. Of the mean square motion between Rh and its nearest neighbours (Rh, Sb and Co), 2% is along the bonds and the rest across them. The run stops at the first phonon past about 2.5i meV, so any that it hadn't reached may be more strongly imaginary. There were 2 runs, in which the phonons' mesh, the k-points and the Fermi surface's mesh stood for supercells of the following widths. At 12, 36 and 87 Å, some phonons came out imaginary between the calculated wavevectors. At 13, 27 and 107 Å, a calculated phonon was imaginary, at 7.3i meV. For the linear response, the crystal was first relaxed again in PBEsol, where its volume is 2.6% smaller and its cell's proportions change by 3%. The moments within its atoms' spheres are 13% below the ground state's, and its net moment is 2.00 μB per formula unit, against the ground state's 2.21."]}, "run_times": {"this_property": ["PBEsol single point (4 atoms, 144 k-points, spin-polarised): 5 s on 4 vCPUs (Intel Xeon).", "PBEsol relaxation (4 atoms, 9×9×9 k-mesh, spin-polarised, 6 steps): 12 s on 4 vCPUs (Intel Xeon).", "PBEsol relaxation (4 atoms, 3,888 k-points, spin-polarised, 5 steps): 22 s on 16 vCPUs (Intel Xeon).", "PBEsol DFPT electron–phonon coupling with its ground state and Boltzmann resistivity, stopped early after an imaginary phonon (4 atoms, 9×9×9 k-mesh, 3×3×3 q-mesh, spin-polarised): 9.1 min on 60 vCPUs (Intel Xeon).", "PBEsol DFPT electron–phonon coupling with its ground state and Boltzmann resistivity, stopped early after an imaginary phonon (4 atoms, 256 k-points, 32-point q-mesh, spin-polarised): 8.1 min on 16 vCPUs (Intel Xeon).", "Together these used 11 vCPU-hours."]}}